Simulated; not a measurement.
{"formula": "Rb2WBr4Cl2", "space_group": "C2/m", "property": "band gap", "method": {"name": "HSE06, without phonons or spin–orbit coupling", "program": "dft", "known_error": "In our one test on a magnet of a 4d or 5d metal HSE06's gap was about 2 eV wider than the measured one, and in 44 magnetic insulators of 3d metals it missed by 0.7 eV on average."}, "notes": ["Whether the gap is direct is judged in the zone of the magnetic cell, which is twice as large as the crystal's primitive cell and folds its bands.", "Spin–orbit coupling, which is left out, may change this gap.", "An atomic sphere holds only a third to three quarters of a 4d or 5d ion's spin.", "The remaining notes are on the crystal's structure and ground state.", "The magnetic orders were compared without spin–orbit coupling, which is strong on W, and can change which is lowest.", "r²SCAN+U+rVV10 can choose the wrong magnetic order, or give one to a crystal that really has none."], "caution": "The crystal's structure or ground state is in some doubt; see the notes after the results.", "structure": {"cell": {"a": 12.403, "b": 7.314, "c": 6.109, "beta": 97.67}, "sites": [["Rb", "4i", 0.3458, 0, 0.2283], ["W", "2a", 0, 0, 0], ["Br", "8j", 0.0976, 0.2484, 0.2501], ["Cl", "4i", 0.1466, 0, 0.789]], "relaxed_in": "r²SCAN+U+rVV10 (U = 3 eV on W)", "starting_structure": "a calculated one from the Alexandria database"}, "values": {"band_gap_eV": 1.2, "gap_type": "indirect", "least_direct_gap_eV": 1.3, "band_gap_with_spin_orbit_eV": null, "sizes_of_the_largest_moments_within_atomic_spheres_μB": {"W": 1.2}}, "ground_state": {"method": "r²SCAN+U+rVV10", "program": "dft", "energy_above_hull_meV_per_atom": 24, "band_gap_eV": 1.4, "band_gap_with_spin_orbit_eV": 1.41, "magnetic_order": "antiferromagnetic"}, "notes_on_the_results": {"notes": ["HSE06 with spin–orbit coupling isn't set up here for magnets. The change that the coupling makes in r²SCAN+U+rVV10 would leave a gap of 1.21 eV, but what it does to this partly filled shell there needn't hold in HSE06.", "The remaining notes are on the crystal's structure and ground state.", "The gap in r²SCAN+U+rVV10 may be too narrow, but a U on Mo or W can also open a gap in a crystal that is really a metal."]}, "run_times": {"this_property": ["HSE06 single point with band energies, 2 runs (18 atoms, 18 k-points, bands at 6 k-points, spin-polarised): 30 to 56 s each on 32 vCPUs.", "PBEsol+U single point, 2 runs (18 atoms, 6 k-points, spin-polarised): 10 s each on 4 vCPUs (Intel Xeon).", "PBEsol+U search for the lowest filling of the orbitals (18 atoms, 6 k-points, spin-polarised, light settings): 83 s on 4 vCPUs (Intel Xeon).", "Together these used 53 vCPU-minutes."]}}